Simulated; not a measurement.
{"material": "amorphous Ge₇₄Bi₂₀Al₆ oxide", "family": "optical oxide films and glasses", "design": {"base": "Ge", "second": "Al", "second_percent": 6, "third": "Bi", "third_percent": 20, "fourth": null, "fourth_percent": 0}, "nominal_atomic_percent": {"Al": 2.09, "Bi": 6.97, "Ge": 25.78, "O": 65.16}, "method": "One cell of this glass, which learned potentials quenched from the melt and DFT then relaxed. One cell's values scatter about the glass's. Springs kept the hot anions from pairing. So fast a quench leaves more disorder than a real glass has, and the composition may really crystallise or unmix. VASP then calculated the cells in r²SCAN+rVV10 at one k-point, without spin. A cell counts as relaxed if no force is over 0.15 eV/Å. A learned potential proposes how the ions follow a strain or a field, and directions in which it slides are pinned. That can leave one cell's modulus a fifth too high. The moduli are Voigt's averages, an upper bound. Neighbours are counted within 1.32 times the cation's usual distance to its three nearest anions, and their means are over the cations. The mean bond length averages each kind of bond's median. The formation energy is from the elements' crystals and molecules, whose runs had their own cutoff and k-meshes, with no correction. The electrons' responses are plain r²SCAN's. ε∞ and the Born charges are from our DFT code, by perturbation theory on a 3×3×3 mesh, and the ions' part of κ from its r²SCAN+rVV10 forces at one k-point. For the charges and the ions' part, our DFT code first relaxed each cell's atoms and volume again, in r²SCAN+rVV10. ε∞, the other values and any relaxed structure shown are of the cells as VASP had relaxed them. The spectrum is VASP's, of independent electrons on a 2×2×2 mesh, with the empty bands raised by HSE06's shift. Tauc's line is fitted where α is 30,000 to 200,000 per cm, and no gap is given where it ends well below the cells' lowest transitions. The index is at 633 nm, from our DFT code's ε∞, with that spectrum's dispersion.", "check_against_measurements": {"summary": "Against measurements on dense films and bulk glasses of oxides and oxynitrides, this method's mean error, and its root-mean-square error in a change, were: density 1% low and 5% (45 cases); Young's modulus 18% low and 21% (29 cases); index 1% high and 3% (34 cases); dielectric constant κ 3% low and 37% (76 cases); Tauc gap 13% low and 23% (31 cases, and 1 with no value). Over amorphous materials of all sorts, they were 1% high and 2% for 50 bond lengths, and 1% high and 13% for 53 coordination numbers. No formation energy or thermal conductivity was compared. Those cases had ε∞, the Born charges and the forces from VASP, so the index and κ with our DFT code's haven't been compared with measurements.", "properties": {"density": {"bar": "met", "least_change_taken_as_resolved": "12%"}, "Young's modulus": {"bar": "missed, with an error in a change of 21% (23% among films), against a bar of 11% and 64% for predicting no change", "least_change_taken_as_resolved": "26%"}, "refractive index": {"bar": "missed, with an error in a change of 4.1% among films, against a bar of 3.5% and 19% for predicting no change", "least_change_taken_as_resolved": "7%"}, "dielectric constant κ": {"bar": "missed, with an error in a change of 37% (45% among films), against a bar of 15% and 90% for predicting no change", "least_change_taken_as_resolved": "57%"}, "Tauc gap": {"bar": "missed, with an error in a change of 23%, against a bar of 9% and 39% for predicting no change", "least_change_taken_as_resolved": "26%"}, "mean bond length": {"bar": "missed, with an error in a change of 2.7% among films, against a bar of 2% and 22% for predicting no change", "least_change_taken_as_resolved": "4%"}, "mean coordination number": {"bar": "missed, with an error in a change of 13% (15% among films), against a bar of 10% and 69% for predicting no change", "least_change_taken_as_resolved": "17%"}}}, "atoms_in_the_cell": {"Al": 3, "Bi": 7, "Ge": 26, "O": 67}, "density_g_per_cm3": 4.762, "youngs_modulus_gpa": 52.884, "mean_coordination": 4.306, "mean_bond_length_angstrom": 1.883, "formation_energy_ev_per_atom": -1.784, "static_dielectric_constant": 8.962, "refractive_index": 1.804, "tauc_gap_ev": 4.547, "bulk_modulus_gpa": 36.224, "shear_modulus_gpa": 21.041, "electronic_dielectric_constant": 3.156, "hse06_gap_between_levels_at_gamma_ev": 4.992, "failures": [], "structure_from_the_learned_potential": {"cubic_cell_side_angstrom": 11.694, "positions_angstrom": {"Al": [[11.263, 5.291, 0.466], [3.947, 9.179, 7.13], [10.394, 7.421, 5.415]], "Bi": [[10.728, 4.073, 5.074], [2.666, 3.423, 5.911], [5.026, 0.97, 7.924], [8.765, 7.51, 11.655], [5.644, 6.335, 0.994], [3.185, 8.963, 3.422], [1.429, 0.026, 10.754]], "Ge": [[9.74, 11.662, 0.52], [5.426, 1.216, 2.97], [9.413, 2.937, 1.489], [10.821, 10.034, 2.918], [7.985, 11.181, 9.496], [6.908, 3.844, 6.619], [1.762, 5.386, 3.184], [1.946, 0.168, 7.331], [8.024, 6.641, 7.245], [5.418, 9.245, 10.025], [4.904, 10.782, 0.983], [7.217, 3.883, 3.367], [0.132, 3.166, 8.394], [7.714, 4.127, 10.818], [1.137, 8.93, 0.996], [6.577, 8.794, 2.571], [6.276, 10.363, 5.106], [11.1, 0.61, 5.274], [4.8, 3.119, 10.541], [10.837, 6.954, 2.538], [1.859, 6.779, 6.064], [9.179, 1.665, 7.632], [1.97, 3.815, 10.854], [8.503, 9.547, 6.988], [3.591, 3.234, 1.676], [9.987, 5.462, 9.278]], "O": [[7.289, 9.393, 4.03], [10.485, 11.089, 4.206], [2.206, 6.716, 4.233], [2.975, 1.655, 7.385], [11.292, 4.844, 8.323], [5.338, 0.781, 1.264], [6.336, 10.645, 9.334], [9.012, 6.786, 8.724], [4.548, 8.662, 8.671], [2.561, 5.327, 6.753], [0.521, 5.788, 2.019], [1.209, 2.729, 9.692], [2.699, 8.208, 6.456], [7.423, 10.838, 6.342], [11.334, 8.002, 1.086], [7.471, 5.752, 11.444], [7.398, 7.466, 1.788], [3.516, 4.243, 10.129], [6.9, 5.331, 7.547], [10.417, 6.147, 10.8], [6.828, 2.174, 3.292], [1.057, 5.178, 11.208], [6.959, 4.446, 4.986], [5.466, 0.009, 4.252], [3.63, 10.591, 2.134], [9.723, 10.225, 1.557], [0.943, 11.598, 8.706], [1.158, 4.151, 4.282], [6.257, 4.916, 2.417], [0.793, 10.119, 2.346], [9.883, 0.504, 6.547], [8.356, 11.371, 11.174], [1.031, 0.14, 5.825], [9.013, 10.102, 8.597], [10.498, 2.096, 8.672], [9.114, 6.275, 5.968], [7.309, 8.229, 7.175], [5.021, 7.981, 2.765], [3.182, 4.823, 2.324], [0.174, 6.969, 6.279], [7.898, 1.049, 8.654], [2.437, 7.997, 1.675], [9.525, 1.216, 1.724], [10.79, 3.63, 0.754], [10.53, 8.409, 3.606], [4.96, 3.45, 0.588], [11.035, 2.08, 4.379], [8.494, 3.01, 6.734], [4.374, 10.254, 11.106], [4.497, 1.54, 9.903], [9.735, 6.132, 1.443], [6.461, 10.102, 1.443], [2.312, 2.732, 0.565], [9.844, 8.95, 6.135], [8.982, 3.748, 3.043], [8.964, 4.075, 9.619], [0.692, 3.02, 6.738], [3.962, 2.25, 3.082], [3.361, 10.836, 7.404], [6.318, 3.652, 9.898], [1.301, 9.647, 11.146], [4.966, 9.421, 5.689], [5.497, 2.892, 6.934], [11.116, 0.257, 11.236], [10.737, 6.111, 4.087], [7.981, 3.049, 0.453], [6.289, 8.094, 10.969]]}}, "structure_relaxed_by_dft": {"cubic_cell_side_angstrom": 11.624, "positions_angstrom": {"Al": [[11.236, 5.244, 0.438], [3.931, 9.093, 7.106], [10.309, 7.366, 5.383]], "Bi": [[10.675, 4.015, 5.055], [2.709, 3.359, 5.842], [5.013, 0.919, 7.854], [8.744, 7.482, 11.55], [5.609, 6.317, 0.949], [3.16, 8.913, 3.433], [1.361, 0.039, 10.7]], "Ge": [[9.611, 11.578, 0.545], [5.429, 1.231, 2.958], [9.41, 2.918, 1.513], [10.692, 9.944, 2.918], [7.907, 11.145, 9.464], [6.824, 3.857, 6.601], [1.772, 5.359, 3.144], [1.923, 0.142, 7.288], [7.936, 6.642, 7.216], [5.372, 9.191, 9.97], [4.841, 10.753, 0.983], [7.199, 3.889, 3.357], [0.154, 3.117, 8.321], [7.7, 4.092, 10.734], [1.105, 8.868, 0.997], [6.564, 8.758, 2.557], [6.257, 10.321, 5.094], [11.033, 0.595, 5.23], [4.813, 3.05, 10.446], [10.725, 6.868, 2.523], [1.843, 6.706, 6.044], [9.105, 1.682, 7.596], [2.012, 3.788, 10.759], [8.487, 9.537, 6.974], [3.625, 3.238, 1.654], [9.973, 5.452, 9.183]], "O": [[7.277, 9.342, 4.032], [10.343, 10.994, 4.208], [2.202, 6.685, 4.212], [2.959, 1.626, 7.33], [11.274, 4.811, 8.226], [5.272, 0.834, 1.24], [6.269, 10.58, 9.237], [8.976, 6.782, 8.665], [4.514, 8.536, 8.64], [2.561, 5.258, 6.729], [0.52, 5.761, 1.991], [1.216, 2.675, 9.638], [2.674, 8.151, 6.419], [7.4, 10.83, 6.327], [11.21, 7.959, 1.096], [7.407, 5.735, 11.299], [7.392, 7.439, 1.765], [3.543, 4.185, 9.987], [6.791, 5.351, 7.532], [10.417, 6.121, 10.71], [6.852, 2.165, 3.266], [1.11, 5.159, 11.125], [6.859, 4.457, 4.963], [5.431, 0.038, 4.256], [3.558, 10.568, 2.13], [9.573, 10.12, 1.563], [0.884, 11.525, 8.646], [1.179, 4.103, 4.229], [6.239, 4.914, 2.395], [0.741, 10.053, 2.355], [9.818, 0.521, 6.512], [8.189, 11.328, 11.16], [1.03, 0.072, 5.766], [8.988, 10.089, 8.592], [10.428, 2.082, 8.646], [9.006, 6.253, 5.922], [7.248, 8.25, 7.171], [4.999, 7.945, 2.736], [3.204, 4.843, 2.267], [0.155, 6.893, 6.239], [7.806, 1.078, 8.612], [2.412, 7.935, 1.674], [9.489, 1.193, 1.772], [10.799, 3.574, 0.754], [10.402, 8.317, 3.608], [4.984, 3.481, 0.55], [10.998, 2.041, 4.29], [8.427, 3.033, 6.692], [4.313, 10.189, 11.042], [4.471, 1.451, 9.856], [9.657, 6.034, 1.396], [6.409, 10.116, 1.487], [2.353, 2.698, 0.545], [9.825, 8.906, 6.141], [8.979, 3.74, 3.069], [8.948, 4.063, 9.525], [0.697, 2.923, 6.662], [3.982, 2.297, 3.102], [3.352, 10.747, 7.419], [6.346, 3.532, 9.79], [1.238, 9.575, 11.063], [4.932, 9.379, 5.663], [5.407, 2.9, 6.904], [10.94, 0.209, 11.111], [10.656, 6.025, 4.07], [7.981, 3.046, 0.469], [6.292, 8.098, 10.943]]}}, "run_times": ["r²SCAN response to a field in our DFT code, 8 runs (98 to 103 atoms): 31 to 40 s each on one H100.", "r²SCAN+rVV10 relaxation in our DFT code, 4 runs (98 to 103 atoms): 56 to 110 s each on 8 vCPUs (AMD EPYC, Intel Xeon).", "r²SCAN+rVV10 force constants in our DFT code, along moves proposed by the learned potential PET-MAD-S 1.6, 4 runs (98 to 103 atoms): 142 to 314 s each on 8 vCPUs (AMD EPYC, Intel Xeon)."]}